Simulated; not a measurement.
{"formula": "CaNb2O6", "space_group": "Pbcn", "property": "effective masses", "method": {"name": "r²SCAN without spin–orbit coupling or phonons, as the bare bands' conductivity masses, averaged over each edge's carriers at 300 K", "program": "The DFT code and BoltzTraP2 26.3.1"}, "notes": ["A carrier's mass is the harmonic mean over directions.", "The distance to the next band is the least at one k-point, among the states within 0.1 eV of the edge.", "Values are capped at 50 mₑ. A heavier mass is only rough, and the interpolation's noise can make it far too light.", "Coordinates of k are in the reciprocal axes of the conventional cell.", "The remaining notes are on the crystal's structure and ground state.", "In a wide-gap oxide of Ti, V, Nb, Ta, Mo or W, the gap in r²SCAN is typically 0 to 15% below the measured edge of absorption, by our tests."], "caution": "Some of these results are doubtful; see the notes after them.", "values": {"electron_mass_mₑ": 7.9, "electron_masses_by_direction_mₑ": {"along c": 3.1, "along b": 25, "along a": "over 50"}, "electron_density_of_states_mass_mₑ": 12, "effective_density_of_conduction_states_at_300_K_per_cm3": 1e+21, "conduction_bottom_at": "Γ", "distance_to_the_next_conduction_band_eV": 0.0, "hole_mass_mₑ": 3.6, "hole_masses_by_direction_mₑ": {"along c": 2.1, "along b": 5.3, "along a": 6.2}, "hole_density_of_states_mass_mₑ": 5.5, "effective_density_of_valence_states_at_300_K_per_cm3": 3.2e+20, "valence_top_at": "near k = (0, 0, 0.32)", "distance_to_the_next_valence_band_eV": 0.0}, "structure": {"cell": {"a": 15.001, "b": 5.784, "c": 5.218}, "sites": [["Ca", "4c", 0, 0.2221, 0.25], ["Nb", "8d", 0.1651, 0.3138, 0.7009], ["O", "8d", 0.0884, 0.0986, 0.5954], ["O", "8d", 0.0997, 0.4304, 0.9916], ["O", "8d", 0.243, 0.3599, 0.3766]], "relaxed_in": "r²SCAN", "starting_structure": "a measured one from the Crystallography Open Database"}, "ground_state": {"method": "r²SCAN", "program": "dft", "energy_above_hull_meV_per_atom": 0, "magnetic_order": "none"}, "notes_on_the_results": {"notes": ["Electrons, whose edge lies at Γ: 3.12 mₑ along c, 25.4 along b and 55 along a, with a harmonic mean of 7.93. Their density-of-states mass, with all bands and valleys, is 11.8 mₑ. At the edge's own wavevector, the next band lies 0.04 eV higher. Among the states within 0.1 eV of the edge, that vertical distance falls to zero."], "on_the_method": {"known_error": "We have no test on bands as narrow as its electrons' and holes', whose masses depend strongly on the functional, and whose real carriers often hop as small polarons."}}, "run_times": {"this_property": ["r²SCAN single point with band energies, 6 runs (36 atoms, 24 k-points): from 31 s (bands at 33 k-points) to 2.2 min (bands at 320 k-points) on 16 vCPUs, summing to 7.1 min.", "r²SCAN single point with band energies (36 atoms, 24 k-points, bands at 1 k-point): 35 s on 4 vCPUs (Intel Xeon).", "BoltzTraP2, band interpolation and Boltzmann transport (36 atoms, 22 bands, 470 irreducible k-points): 17 s on 4 vCPUs (AMD EPYC).", "Together these used 2.0 vCPU-hours."]}}